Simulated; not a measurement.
{"formula": "RbKRhF6", "space_group": "P3m1", "property": "band gap", "method": {"name": "HSE06, without phonons or spin–orbit coupling", "program": "dft", "known_error": "In our one test on a magnet of a 4d or 5d metal HSE06's gap was about 2 eV wider than the measured one, and in 44 magnetic insulators of 3d metals it missed by 0.7 eV on average."}, "notes": ["Whether the gap is direct is judged in the zone of the magnetic cell, which is twice as large as the crystal's primitive cell and folds its bands.", "An atomic sphere holds only a third to three quarters of a 4d or 5d ion's spin.", "The remaining notes are on the crystal's structure and ground state.", "r²SCAN can choose the wrong magnetic order, or give one to a crystal that really has none."], "caution": "The crystal's structure or ground state is in some doubt; see the notes after the results.", "structure": {"cell": {"a": 5.824, "c": 4.701}, "sites": [["Rb", "1a", 0, 0, 0], ["K", "1b", "1/3", "2/3", 0.4254], ["Rh", "1c", "2/3", "1/3", 0.7118], ["F", "3d", 0.5071, 0.4929, 0.9359], ["F", "3d", 0.8246, 0.1754, 0.4844]], "relaxed_in": "r²SCAN", "starting_structure": "a calculated one from the Alexandria database"}, "values": {"band_gap_eV": 2.29, "gap_type": "indirect", "least_direct_gap_eV": 2.38, "sizes_of_the_largest_moments_within_atomic_spheres_μB": {"Rh": 0.63}}, "ground_state": {"method": "r²SCAN", "program": "dft", "energy_above_hull_meV_per_atom": 4, "band_gap_eV": 0.46, "magnetic_order": "antiferromagnetic"}, "notes_on_the_results": {"notes": ["The remaining notes are on the crystal's structure and ground state.", "The ground state leaves out spin–orbit coupling, which is strong on Rh, and can change or remove the moments, and with them the order and any gap."]}, "run_times": {"this_property": ["HSE06 single point with band energies (18 atoms, 36 k-points, bands at 3 k-points, spin-polarised): 83 s on 16 vCPUs (AMD EPYC)."]}}